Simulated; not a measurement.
{"formula": "BaAlSi5O2N7", "space_group": "P1", "property": "dielectric response", "method": {"name": "r²SCAN perturbation theory, at 0 K", "program": "dft", "known_error": "In our tests against measurements, in r²SCAN, electronic permittivities of main-group and closed-shell compounds were typically 4% too high (65 crystals), and static ones under 20 were 4% off (85, mostly measured at room temperature)."}, "notes": ["The indices and the reflectance, at normal incidence, hold well below the gap and above the vibrations, and the polarisability is by Clausius and Mossotti's relation. A single permittivity is a mean over directions, and the single index and the reflectance follow from the mean electronic permittivity. The principal indices are listed lowest first, and the birefringence is their spread.", "Tensors have x along a and y in the plane of a and b, and a Born tensor is that of the atom at its site's listed position, with a row for each direction of the field. An element's sites are numbered in the structure's order.", "The listed frequencies are harmonic, at Γ and transverse, with each degenerate set given once. Stability away from Γ wasn't calculated.", "The static permittivity is for a cell that keeps its shape, so it leaves out any part from a piezoelectric strain.", "The remaining notes are on the crystal's structure and ground state.", "The gap in r²SCAN is typically 20 to 30% too narrow, by our tests."], "structure": {"cell": {"a": 4.897, "b": 6.78, "c": 6.821, "alpha": 74.51, "beta": 69.67, "gamma": 69.05}, "sites": [["Ba", "1a", 0, 0, 0], ["Al", "1a", 0.6222, 0.5063, 0.1564], ["Si", "1a", 0.1222, 0.3089, 0.3432], ["Si", "1a", 0.2879, 0.8325, 0.4861], ["Si", "1a", 0.3041, 0.4394, 0.8636], ["Si", "1a", 0.6166, 0.1175, 0.5443], ["Si", "1a", 0.792, 0.632, 0.6676], ["O", "1a", 0.4166, 0.7503, 0.2563], ["O", "1a", 0.8739, 0.4753, 0.4996], ["N", "1a", 0.0155, 0.0753, 0.4591], ["N", "1a", 0.0393, 0.4202, 0.1075], ["N", "1a", 0.115, 0.6594, 0.6928], ["N", "1a", 0.4388, 0.1998, 0.7807], ["N", "1a", 0.4883, 0.2759, 0.3293], ["N", "1a", 0.5721, 0.5298, 0.8965], ["N", "1a", 0.5716, 0.8688, 0.5577]], "relaxed_in": "r²SCAN", "starting_structure": "a calculated one from the Materials Project"}, "values": {"static_permittivity": 12.3, "electronic_permittivity": 3.76, "ionic_permittivity": 8.57, "refractive_index": 1.94, "principal_refractive_indices": [1.921, 1.935, 1.959], "birefringence": 0.038, "reflectance_below_the_gap": 0.102, "electronic_polarisability_Å3_per_formula_unit": 22.4, "static_permittivity_tensor": [[11.8, -1.4, 1.2], [-1.4, 13.0, 0.2], [1.2, 0.2, 12.2]], "electronic_permittivity_tensor": [[3.83, 0.02, -0.03], [0.02, 3.72, -0.03], [-0.03, -0.03, 3.72]], "born_charges_e": [{"site": "Ba", "mean": 2.76, "tensor": [[2.67, 0.04, -0.07], [0.05, 2.77, 0.05], [-0.09, 0.06, 2.83]]}, {"site": "Al", "mean": 2.73, "tensor": [[2.76, -0.05, 0.03], [-0.05, 2.51, 0.08], [0.01, 0.12, 2.9]]}, {"site": "Si1", "mean": 3.23, "tensor": [[3.38, 0.03, -0.01], [-0.1, 2.94, -0.06], [0.08, -0.23, 3.37]]}, {"site": "Si2", "mean": 3.24, "tensor": [[3.34, -0.02, 0.06], [0.05, 3.41, -0.14], [0.06, -0.12, 2.98]]}, {"site": "Si3", "mean": 3.19, "tensor": [[3.08, 0.14, 0.09], [0.11, 3.24, -0.06], [-0.1, 0.14, 3.25]]}, {"site": "Si4", "mean": 3.22, "tensor": [[3.21, -0.02, -0.07], [0.02, 3.22, 0.34], [-0.06, 0.11, 3.22]]}, {"site": "Si5", "mean": 3.25, "tensor": [[3.51, -0.1, -0.11], [0, 3.24, -0.17], [-0.03, -0.06, 2.98]]}, {"site": "O1", "mean": -2.1, "tensor": [[-1.51, 0.08, -0.1], [0.12, -2.37, -0.62], [-0.13, -0.64, -2.42]]}, {"site": "O2", "mean": -2.17, "tensor": [[-1.64, 0.05, 0.05], [0.04, -2.6, -1.1], [0.03, -1.02, -2.26]]}, {"site": "N1", "mean": -2.52, "tensor": [[-2.89, 0.2, 0.31], [0.16, -2.7, 0.4], [0.31, 0.38, -1.97]]}, {"site": "N2", "mean": -2.47, "tensor": [[-2.5, 0.1, 0.12], [0.14, -1.76, 0.16], [0.02, 0.22, -3.14]]}, {"site": "N3", "mean": -2.46, "tensor": [[-2.83, -0.01, -0.08], [-0.08, -2.37, 0.75], [-0.04, 0.66, -2.19]]}, {"site": "N4", "mean": -2.5, "tensor": [[-2.05, -0.13, 0.12], [-0.18, -2.8, -0.71], [0.24, -0.65, -2.64]]}, {"site": "N5", "mean": -2.44, "tensor": [[-2.84, 0.16, -0.12], [0.18, -1.95, 0.42], [-0.14, 0.47, -2.53]]}, {"site": "N6", "mean": -2.47, "tensor": [[-2.88, -0.31, -0.01], [-0.35, -1.92, 0.25], [0.1, 0.21, -2.62]]}, {"site": "N7", "mean": -2.48, "tensor": [[-2.82, -0.17, -0.19], [-0.12, -2.87, 0.4], [-0.25, 0.33, -1.75]]}], "infrared_active_frequencies_cm-1": [58, 72, 83, 177, 221, 240, 259, 275, 320, 320, 331, 334, 342, 358, 382, 393, 411, 435, 447, 474, 483, 500, 520, 574, 605, 626, 640, 675, 682, 721, 821, 837, 847, 858, 876, 910, 921, 931, 937, 974, 979, 994, 1012, 1099, 1135], "permittivity_that_each_adds": [2.33, 2.15, 1.05, 0.02, 0.0, 0.07, 0.01, 0.02, 0.04, 0.01, 0.05, 0.04, 0.1, 0.13, 0.0, 0.09, 0.16, 0.12, 0.25, 0.11, 0.03, 0.04, 0.0, 0.15, 0.03, 0.03, 0.0, 0.01, 0.02, 0.02, 0.19, 0.22, 0.09, 0.16, 0.22, 0.04, 0.07, 0.13, 0.07, 0.14, 0.04, 0.03, 0.04, 0.02, 0.04], "other_optical_frequencies_cm-1": [], "highest_polar_longitudinal_frequency_cm-1": 1186}, "ground_state": {"method": "r²SCAN", "program": "dft", "energy_above_hull_meV_per_atom": 0, "magnetic_order": "none"}, "notes_on_the_results": {"notes": ["Of the 8.57 that the ions add to the mean permittivity, 2.33 comes from the vibration at 58 cm⁻¹ (kinetic energy 67% Ba, 15% Si and 13% N), 2.15 from that at 72 cm⁻¹ (68% Ba, 14% Si and 13% N) and 1.05 from that at 83 cm⁻¹ (66% Ba, 14% Si and 13% N). The polar vibrations' mean frequency, weighted by what each adds and taken over inverse squares, is 82 cm⁻¹.", "The lowest optical vibration's kinetic energy is 67% Ba, 15% Si and 13% N, and the highest one's 55% O, 29% N and 16% Si."]}, "run_times": {"this_property": ["r²SCAN DFPT Γ-point phonons, permittivity and Born charges with their ground state (16 atoms, 60 k-points, further k-points of its own for the field's response): 38 s on 16 vCPUs (AMD EPYC)."]}}